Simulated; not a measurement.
{"material": "amorphous B₀.₈Ba₀.₂O₁.₄ on monolayer WSe₂", "family": "amorphous insulators on monolayer channels", "design": {"channel": "WSe2", "host": "B", "guest": "Ba", "share": 0.2, "nitrogen": 0}, "what": "one periodic stack of amorphous B₀.₈Ba₀.₂O₁.₄ and monolayer WSe₂, with two interfaces", "formula": "Ba12W12B48H8O88Se24", "method": "A stack is periodic, with one perfect trigonal prismatic sheet of 12 formula units between the two faces of a film of the insulator. The film was melted and quenched alone by the learned potential PET-MAD, with every mass set to 25 u, and four hydrogens on each face, which extra anions balance (two H₂O in an oxide). Restraints kept it within 21 Å, the anions apart, and each hydrogen on an anion near its face. That potential, with D3's dispersion, laid the sheet on the film and set the stack's height. Then r²SCAN+rVV10 relaxed its atoms for up to about eight steps at Γ, and r²SCAN at one other k-point lined up the sheet and the film's middle by the potentials at their atoms. The insulator's edges are medians over 6 cells of the glass alone, which PET-MAD quenched and r²SCAN relaxed. They are from PBE0 with 1/ε∞ of exact exchange, in one snapshot of PET-MAD's zero-point and 300 K vibrations. The sheet is cut from the 2H crystal, as r²SCAN+rVV10 relaxes that. Its edges are the free sheet's in HSE06, each moved as spin–orbit coupling moves r²SCAN's. The code is our DFT code, but for the crystal, the spin–orbit shifts and the glass's ε∞, which are VASP's.", "check_against_measurements": {"summary": "This method failed its check, against 20 barriers for holes by photoemission on MoS₂ and WS₂ of one or more layers. A change of insulator was 1.31 eV off (root mean square), where 0.5 was allowed and predicting no change gives 1.28. The values were 1.0 eV off, and the worst, one each of TiO₂ and ZnO, 2.5 eV. Three changes of channel on silica were 0.95 eV off, against 0.57. Six conduction edges by internal photoemission were from 0.4 eV too low to 1.4 eV too high. These figures are from before hydrogen was tethered to the anions in the melt. The channel's gap, which the barrier for electrons subtracts, is unchecked, as are the density, the permittivity and the bonds.", "properties": {}}, "caveats": ["The barriers rest on the dipoles of the film's faces, which the potential and the assumed amount of hydrogen set, and the standard errors leave that out. The potential feels no long-range field, and nothing keeps a film unpolarised. So a stack's barriers are for the film's middle, between faces whose own can differ by 2 eV. An insulator that is grown on a sheet may meet it quite differently, and its screening of the sheet's gap isn't included.", "A stack has a gap if r²SCAN gives it over 0.3 eV at its one k-point. The others are averaged in, and the mean is unsound if they are the majority.", "By our own rule, a cell is partly crystallised if its cations' strongest Bragg peak is over half a perfect crystal's. Glassy ones have 0.15 to 0.4 of it, and some lie between.", "The hybrid's gaps of these glasses can miss those of real films by about 2 eV either way. Silica's is 9.9 eV against a measured 8.9 (Afanas'ev and Stesmans, 2000).", "The quick quench leaves defects in some films, such as molecules of water, or silicon with under four anions."], "this_stack": {"electron_barrier_ev": 3.168, "hole_barrier_ev": 3.457, "r2scan_gap_at_one_k_point_ev": 2.3}, "mean_of_all_stacks": {"electron_barrier_ev": 2.662, "hole_barrier_ev": 3.962, "percent_with_a_gap": 100.0}, "partly_crystallised": false, "strongest_bragg_peak_of_the_cations": 0.135, "closest_pair_across_without_hydrogen": {"atoms": "Se–O", "angstrom": 3.12}, "hydrogens_on_no_anion": 0, "oxygens_with_two_or_more_hydrogens": 2, "quench_ps": 15.9, "structure_from_learned_potential": {"lattice_angstrom": [[11.424, 0.0, 0.0], [-5.712, 9.894, 0.0], [0.0, 0.0, 28.635]], "sites_fractional": [["W", 0.1686, 0.6722, 0.0555], ["Se", 0.8347, 0.3374, 0.9988], ["Se", 0.8345, 0.3378, 0.1137], ["W", 0.3343, 0.0042, 0.0562], ["Se", 0.001, 0.6712, 0.9976], ["Se", 0.0018, 0.6729, 0.1131], ["W", 0.1668, 0.1696, 0.0566], ["Se", 0.8337, 0.8378, 0.9981], ["Se", 0.8343, 0.837, 0.1144], ["W", 0.335, 0.5047, 0.0561], ["Se", 0.001, 0.1699, 0.9985], ["Se", 0.0008, 0.1708, 0.1149], ["W", 0.5011, 0.8372, 0.0562], ["Se", 0.1678, 0.5033, 0.9979], ["Se", 0.1672, 0.5051, 0.1136], ["W", 0.502, 0.3372, 0.0564], ["Se", 0.1685, 0.005, 0.9977], ["Se", 0.1674, 0.0036, 0.1144], ["W", 0.6672, 0.6706, 0.0562], ["Se", 0.3342, 0.3366, 0.9986], ["Se", 0.3351, 0.3372, 0.114], ["W", 0.8343, 0.0039, 0.0567], ["Se", 0.501, 0.6706, 0.9979], ["Se", 0.5008, 0.6707, 0.1145], ["W", 0.6672, 0.1699, 0.0565], ["Se", 0.3355, 0.8382, 0.9976], ["Se", 0.3342, 0.8375, 0.1139], ["W", 0.8343, 0.505, 0.056], ["Se", 0.5014, 0.1705, 0.9984], ["Se", 0.5011, 0.1704, 0.1146], ["W", 0.0013, 0.8389, 0.0557], ["Se", 0.6673, 0.5036, 0.998], ["Se", 0.6684, 0.5045, 0.1143], ["W", 0.0013, 0.3364, 0.0562], ["Se", 0.6685, 0.0042, 0.9982], ["Se", 0.6672, 0.0036, 0.1146], ["O", 0.8358, 0.4932, 0.55], ["B", 0.7679, 0.4437, 0.5912], ["B", 0.98, 0.5873, 0.5486], ["Ba", 0.3231, 0.9752, 0.3677], ["Ba", 0.7073, 0.9927, 0.328], ["O", 0.3283, 0.0495, 0.268], ["O", 0.3883, 0.9091, 0.2296], ["O", 0.354, 0.4309, 0.6495], ["B", 0.3453, 0.4657, 0.6936], ["O", 0.4708, 0.2529, 0.885], ["O", 0.6491, 0.4128, 0.3415], ["O", 0.5599, 0.1612, 0.8274], ["B", 0.9489, 0.1836, 0.8835], ["O", 0.5861, 0.1675, 0.3389], ["O", 0.9972, 0.565, 0.7528], ["Ba", 0.814, 0.6964, 0.3115], ["B", 0.4082, 0.2379, 0.4232], ["B", 0.6896, 0.1477, 0.4209], ["B", 0.0803, 0.866, 0.6832], ["O", 0.3226, 0.3811, 0.7297], ["O", 0.4719, 0.3886, 0.7878], ["B", 0.3173, 0.4412, 0.5296], ["O", 0.4671, 0.5806, 0.2558], ["O", 0.5129, 0.0299, 0.4906], ["O", 0.9499, 0.3804, 0.6299], ["O", 0.2843, 0.6722, 0.2255], ["B", 0.5407, 0.1681, 0.4777], ["O", 0.238, 0.1342, 0.8655], ["O", 0.926, 0.2439, 0.3056], ["O", 0.3686, 0.8475, 0.4405], ["O", 0.1191, 0.8955, 0.4331], ["O", 0.4286, 0.5784, 0.7806], ["O", 0.2914, 0.3771, 0.5713], ["B", 0.4891, 0.3248, 0.7541], ["O", 0.6586, 0.8654, 0.7446], ["O", 0.8955, 0.9541, 0.2946], ["B", 0.7761, 0.8882, 0.7648], ["Ba", 0.4045, 0.4259, 0.3389], ["O", 0.5828, 0.0015, 0.7819], ["B", 0.9002, 0.4034, 0.2228], ["B", 0.4269, 0.0375, 0.2455], ["O", 0.1695, 0.3874, 0.3086], ["O", 0.3216, 0.5655, 0.5251], ["O", 0.0089, 0.9994, 0.8429], ["B", 0.261, 0.4289, 0.6128], ["B", 0.281, 0.8115, 0.8198], ["O", 0.3533, 0.3716, 0.8838], ["B", 0.8811, 0.9804, 0.8407], ["O", 0.9649, 0.5348, 0.2074], ["B", 0.925, 0.3264, 0.4024], ["O", 0.5803, 0.2572, 0.5174], ["B", 0.3633, 0.4298, 0.7771], ["O", 0.0371, 0.651, 0.5093], ["B", 0.1102, 0.1136, 0.8641], ["B", 0.5572, 0.8838, 0.762], ["O", 0.257, 0.3689, 0.8101], ["O", 0.0472, 0.6025, 0.5904], ["O", 0.7618, 0.337, 0.2299], ["O", 0.2786, 0.5625, 0.6062], ["O", 0.0371, 0.3505, 0.3758], ["O", 0.4805, 0.3763, 0.435], ["B", 0.3231, 0.6371, 0.5652], ["O", 0.3391, 0.3824, 0.4924], ["O", 0.8843, 0.9107, 0.7386], ["O", 0.6864, 0.0537, 0.6465], ["O", 0.3637, 0.5951, 0.7031], ["B", 0.401, 0.4337, 0.4494], ["O", 0.3023, 0.7287, 0.8503], ["O", 0.3251, 0.2577, 0.2588], ["B", 0.2235, 0.5891, 0.8463], ["O", 0.8348, 0.4984, 0.6326], ["O", 0.5982, 0.7205, 0.3193], ["B", 0.5178, 0.6934, 0.2817], ["O", 0.3679, 0.9444, 0.8176], ["O", 0.6588, 0.2284, 0.4461], ["O", 0.9268, 0.2819, 0.8982], ["O", 0.2611, 0.5131, 0.8717], ["O", 0.1197, 0.041, 0.2681], ["O", 0.2057, 0.9137, 0.6682], ["B", 0.9995, 0.0474, 0.2697], ["O", 0.8893, 0.7258, 0.4027], ["O", 0.6388, 0.3343, 0.5954], ["O", 0.1676, 0.7552, 0.7921], ["B", 0.489, 0.9507, 0.4498], ["O", 0.9742, 0.5893, 0.3063], ["O", 0.4867, 0.7993, 0.2701], ["O", 0.6741, 0.5458, 0.2356], ["Ba", 0.6346, 0.978, 0.5579], ["O", 0.8137, 0.9462, 0.6638], ["O", 0.1834, 0.7023, 0.3558], ["O", 0.5951, 0.0099, 0.4166], ["B", 0.9158, 0.2134, 0.2559], ["B", 0.4086, 0.6477, 0.7471], ["O", 0.1274, 0.3234, 0.6296], ["O", 0.9212, 0.1843, 0.6668], ["B", 0.6331, 0.728, 0.4905], ["O", 0.1125, 0.5348, 0.8171], ["Ba", 0.7228, 0.272, 0.685], ["O", 0.1019, 0.0218, 0.56], ["Ba", 0.7639, 0.4954, 0.4596], ["B", 0.2586, 0.1259, 0.2637], ["O", 0.5116, 0.2663, 0.7215], ["O", 0.6817, 0.2712, 0.8943], ["B", 0.0028, 0.8115, 0.4188], ["O", 0.3776, 0.5126, 0.4222], ["B", 0.0156, 0.6357, 0.711], ["Ba", 0.2002, 0.5841, 0.4379], ["O", 0.0043, 0.7479, 0.7091], ["O", 0.5545, 0.1418, 0.2378], ["B", 0.2853, 0.4143, 0.8552], ["B", 0.5463, 0.2318, 0.5636], ["O", 0.0153, 0.939, 0.6718], ["O", 0.7625, 0.1325, 0.2463], ["O", 0.335, 0.1977, 0.3843], ["O", 0.3687, 0.7707, 0.5655], ["O", 0.0504, 0.5867, 0.6733], ["O", 0.6149, 0.828, 0.4898], ["O", 0.8934, 0.0441, 0.5555], ["O", 0.8454, 0.0607, 0.8665], ["O", 0.4421, 0.1204, 0.5814], ["O", 0.4197, 0.1452, 0.452], ["B", 0.5087, 0.0241, 0.8178], ["B", 0.6928, 0.1984, 0.2383], ["B", 0.0788, 0.6404, 0.3307], ["B", 0.9027, 0.9315, 0.6912], ["O", 0.6545, 0.6309, 0.4935], ["O", 0.9717, 0.3392, 0.2276], ["B", 0.8035, 0.0608, 0.6579], ["O", 0.7829, 0.8875, 0.8127], ["O", 0.8113, 0.1932, 0.3992], ["O", 0.5533, 0.9643, 0.8685], ["O", 0.4279, 0.7779, 0.7539], ["B", 0.0482, 0.3283, 0.3283], ["O", 0.0783, 0.2039, 0.8842], ["B", 0.3888, 0.7941, 0.2419], ["B", 0.3538, 0.2534, 0.8766], ["Ba", 0.2412, 0.9077, 0.5166], ["O", 0.9337, 0.4224, 0.43], ["B", 0.6193, 0.2909, 0.3395], ["B", 0.9765, 0.5222, 0.6304], ["Ba", 0.2718, 0.1604, 0.6329], ["B", 0.0888, 0.6174, 0.7883], ["B", 0.9968, 0.0325, 0.5572], ["Ba", 0.2333, 0.4019, 0.2233], ["B", 0.5654, 0.225, 0.8679], ["Ba", 0.319, 0.7775, 0.6544], ["B", 0.004, 0.3014, 0.6405], ["O", 0.9918, 0.1472, 0.2434], ["H", 0.9038, 0.5698, 0.2071], ["H", 0.2102, 0.6808, 0.2131], ["H", 0.5887, 0.5488, 0.2399], ["H", 0.65, 0.4518, 0.2355], ["H", 0.4935, 0.8671, 0.8712], ["H", 0.8354, 0.2667, 0.8939], ["H", 0.6475, 0.9855, 0.8678], ["H", 0.6785, 0.3195, 0.9215]]}, "structure_after_r2scan": {"lattice_angstrom": [[11.424, 0.0, 0.0], [-5.712, 9.894, 0.0], [0.0, 0.0, 28.635]], "sites_fractional": [["W", 0.1115, 0.6181, 0.0532], ["Se", 0.7778, 0.2842, 0.9955], ["Se", 0.7786, 0.2852, 0.1116], ["W", 0.2779, 0.9518, 0.0532], ["Se", 0.9448, 0.618, 0.9947], ["Se", 0.9441, 0.6198, 0.1108], ["W", 0.1105, 0.1174, 0.0531], ["Se", 0.7775, 0.7853, 0.9948], ["Se", 0.7782, 0.7849, 0.1114], ["W", 0.2789, 0.4523, 0.0531], ["Se", 0.944, 0.1181, 0.9949], ["Se", 0.9447, 0.1183, 0.1118], ["W", 0.4449, 0.7848, 0.0535], ["Se", 0.1127, 0.4522, 0.9949], ["Se", 0.1124, 0.4519, 0.1115], ["W", 0.4456, 0.2845, 0.0531], ["Se", 0.1118, 0.9522, 0.9944], ["Se", 0.1109, 0.9514, 0.1115], ["W", 0.6113, 0.6179, 0.0531], ["Se", 0.2782, 0.2845, 0.995], ["Se", 0.2781, 0.2838, 0.1109], ["W", 0.7777, 0.9518, 0.0534], ["Se", 0.445, 0.6187, 0.9947], ["Se", 0.4456, 0.6183, 0.1118], ["W", 0.6109, 0.1176, 0.0536], ["Se", 0.2783, 0.7849, 0.995], ["Se", 0.2776, 0.7849, 0.1117], ["W", 0.7776, 0.4517, 0.0533], ["Se", 0.4451, 0.1179, 0.9947], ["Se", 0.4444, 0.1179, 0.1118], ["W", 0.9448, 0.7858, 0.0527], ["Se", 0.6112, 0.4514, 0.9946], ["Se", 0.6112, 0.4514, 0.1117], ["W", 0.9458, 0.2853, 0.0533], ["Se", 0.6109, 0.9514, 0.9951], ["Se", 0.6113, 0.9515, 0.1121], ["O", 0.8264, 0.4988, 0.5594], ["B", 0.7516, 0.4444, 0.599], ["B", 0.9688, 0.601, 0.5603], ["Ba", 0.3558, 0.9728, 0.3671], ["Ba", 0.7387, 0.9851, 0.3325], ["O", 0.3621, 0.0443, 0.2693], ["O", 0.4186, 0.9002, 0.2318], ["O", 0.3161, 0.431, 0.6508], ["B", 0.3211, 0.4836, 0.6931], ["O", 0.4913, 0.2952, 0.8749], ["O", 0.6768, 0.4094, 0.3432], ["O", 0.5901, 0.22, 0.8148], ["B", 0.9751, 0.2514, 0.8828], ["O", 0.617, 0.1648, 0.3389], ["O", 0.0042, 0.608, 0.7669], ["Ba", 0.8406, 0.6856, 0.3103], ["B", 0.4319, 0.2282, 0.4288], ["B", 0.7121, 0.1457, 0.4241], ["B", 0.0701, 0.8801, 0.6857], ["O", 0.2962, 0.4084, 0.7321], ["O", 0.4681, 0.4226, 0.7813], ["B", 0.3186, 0.4309, 0.5328], ["O", 0.4955, 0.5727, 0.2591], ["O", 0.5379, 0.0196, 0.4942], ["O", 0.9351, 0.3939, 0.6402], ["O", 0.3097, 0.6625, 0.2316], ["B", 0.563, 0.1578, 0.4828], ["O", 0.2547, 0.1864, 0.8662], ["O", 0.9548, 0.2356, 0.3098], ["O", 0.3903, 0.8448, 0.4414], ["O", 0.1422, 0.8786, 0.4286], ["O", 0.4312, 0.6173, 0.7756], ["O", 0.2635, 0.3614, 0.573], ["B", 0.465, 0.3471, 0.7475], ["O", 0.665, 0.8989, 0.7415], ["O", 0.9304, 0.9484, 0.3006], ["B", 0.7896, 0.9422, 0.7606], ["Ba", 0.4337, 0.4197, 0.3432], ["O", 0.5895, 0.0463, 0.7687], ["B", 0.9327, 0.3942, 0.2242], ["B", 0.4596, 0.0301, 0.2466], ["O", 0.1981, 0.3822, 0.3138], ["O", 0.3283, 0.5567, 0.5257], ["O", 0.0301, 0.068, 0.8387], ["B", 0.2233, 0.4164, 0.6117], ["B", 0.3088, 0.87, 0.8193], ["O", 0.3837, 0.4237, 0.8843], ["B", 0.9053, 0.0549, 0.8351], ["O", 0.9988, 0.5225, 0.2059], ["B", 0.9492, 0.3254, 0.4066], ["O", 0.6011, 0.2441, 0.5233], ["B", 0.3599, 0.4682, 0.7763], ["O", 0.0297, 0.6627, 0.5213], ["B", 0.1299, 0.1733, 0.8643], ["B", 0.5624, 0.9216, 0.7535], ["O", 0.2705, 0.4189, 0.8146], ["O", 0.028, 0.6211, 0.6044], ["O", 0.7944, 0.329, 0.2314], ["O", 0.2364, 0.5463, 0.6013], ["O", 0.0609, 0.3506, 0.3794], ["O", 0.5024, 0.3647, 0.4426], ["B", 0.3061, 0.6236, 0.563], ["O", 0.3659, 0.3776, 0.501], ["O", 0.8946, 0.9613, 0.7334], ["O", 0.6612, 0.05, 0.6453], ["O", 0.3575, 0.6211, 0.6983], ["B", 0.4236, 0.423, 0.4566], ["O", 0.3462, 0.7941, 0.8477], ["O", 0.3591, 0.2541, 0.2643], ["B", 0.2648, 0.654, 0.8493], ["O", 0.8082, 0.4996, 0.6419], ["O", 0.6274, 0.712, 0.3227], ["B", 0.5473, 0.6859, 0.2849], ["O", 0.392, 0.0025, 0.813], ["O", 0.6805, 0.2233, 0.4509], ["O", 0.9555, 0.3505, 0.8984], ["O", 0.3097, 0.5824, 0.874], ["O", 0.1542, 0.036, 0.2732], ["O", 0.1971, 0.9272, 0.6731], ["B", 0.0334, 0.0418, 0.2752], ["O", 0.9082, 0.7068, 0.4022], ["O", 0.6253, 0.3294, 0.6004], ["O", 0.1855, 0.8077, 0.7977], ["B", 0.5119, 0.9447, 0.452], ["O", 0.0075, 0.5864, 0.3041], ["O", 0.5177, 0.7928, 0.2732], ["O", 0.701, 0.5365, 0.2342], ["Ba", 0.6335, 0.9346, 0.5601], ["O", 0.8021, 0.9541, 0.6571], ["O", 0.2205, 0.6995, 0.352], ["O", 0.6165, 0.0087, 0.4181], ["B", 0.9462, 0.2051, 0.26], ["B", 0.4101, 0.6826, 0.7409], ["O", 0.0901, 0.3102, 0.6277], ["O", 0.8895, 0.187, 0.6714], ["B", 0.6373, 0.7167, 0.4839], ["O", 0.143, 0.5941, 0.8261], ["Ba", 0.6886, 0.2612, 0.6894], ["O", 0.1104, 0.0126, 0.56], ["Ba", 0.7865, 0.4897, 0.4657], ["B", 0.2928, 0.1216, 0.2677], ["O", 0.4724, 0.2792, 0.7146], ["O", 0.713, 0.3393, 0.8809], ["B", 0.0241, 0.7937, 0.4161], ["O", 0.3953, 0.4959, 0.4279], ["B", 0.0048, 0.6595, 0.7226], ["Ba", 0.2307, 0.582, 0.4346], ["O", 0.9965, 0.7728, 0.7163], ["O", 0.5868, 0.1334, 0.2379], ["B", 0.3165, 0.4725, 0.8581], ["B", 0.5461, 0.2227, 0.5671], ["O", 0.0004, 0.9415, 0.6664], ["O", 0.7938, 0.1243, 0.25], ["O", 0.364, 0.1907, 0.3888], ["O", 0.3554, 0.7579, 0.5627], ["O", 0.0193, 0.5897, 0.6868], ["O", 0.6158, 0.8147, 0.4825], ["O", 0.8865, 0.0043, 0.5524], ["O", 0.8721, 0.1379, 0.8603], ["O", 0.4327, 0.1154, 0.5824], ["O", 0.4404, 0.1338, 0.4577], ["B", 0.533, 0.0792, 0.8087], ["B", 0.7249, 0.1905, 0.2403], ["B", 0.1145, 0.6382, 0.3273], ["B", 0.8971, 0.9512, 0.6853], ["O", 0.6616, 0.622, 0.4888], ["O", 0.0033, 0.3299, 0.2313], ["B", 0.7794, 0.0626, 0.6575], ["O", 0.8035, 0.9626, 0.8078], ["O", 0.8345, 0.1929, 0.4025], ["O", 0.5882, 0.031, 0.856], ["O", 0.434, 0.8148, 0.7454], ["B", 0.0753, 0.323, 0.3326], ["O", 0.0994, 0.2603, 0.8877], ["B", 0.4175, 0.7855, 0.2455], ["B", 0.3762, 0.3024, 0.8741], ["Ba", 0.2553, 0.9106, 0.5145], ["O", 0.9601, 0.4205, 0.4354], ["B", 0.649, 0.2879, 0.3402], ["B", 0.952, 0.5318, 0.6425], ["Ba", 0.2672, 0.1659, 0.6315], ["B", 0.1078, 0.6694, 0.7977], ["B", 0.9974, 0.0074, 0.5559], ["Ba", 0.2626, 0.394, 0.2272], ["B", 0.5931, 0.282, 0.8561], ["Ba", 0.2803, 0.772, 0.6477], ["B", 0.9779, 0.3036, 0.6452], ["O", 0.0242, 0.1397, 0.2484], ["H", 0.9383, 0.558, 0.2028], ["H", 0.2344, 0.67, 0.2198], ["H", 0.6152, 0.5374, 0.2402], ["H", 0.6786, 0.4428, 0.2339], ["H", 0.5314, 0.9342, 0.8622], ["H", 0.868, 0.3399, 0.8897], ["H", 0.6848, 0.0598, 0.8567], ["H", 0.7058, 0.383, 0.9087]]}, "definitions": "The barrier for holes is the channel's valence edge less the insulator's, and that for electrons is the insulator's conduction edge less the channel's. By our own rule, the glass's valence edge passes over one filled level for every 20 anions, which in oxides usually puts it 0.2 to 0.7 eV under the highest, and with nitrogen can put it further. Its conduction edge passes over up to as many empty levels that are spread over fewer than ten atoms.", "run_times": ["r²SCAN and HSE06 on the channel in our DFT code, 2 runs (3 to 12 atoms): 24 to 45 s each on 16 vCPUs (AMD EPYC, Intel Xeon).", "melt, quench and vibrations of the glass with PET-MAD, 6 runs (120 atoms): 1,248 to 2,331 s each on 4 vCPUs (AMD EPYC, Intel Xeon).", "r²SCAN relaxation of the glass in our DFT code, 6 runs (120 atoms): 449 to 1,392 s each on 16 vCPUs (AMD EPYC, Intel Xeon).", "levels of the glass in our DFT code, once with HSE06 and twice with dielectric-dependent PBE0, 6 runs (120 atoms): 232 to 1,377 s each on 16 vCPUs (AMD EPYC, Intel Xeon).", "melt and quench of the film with PET-MAD, 16 runs (156 atoms): 1,257 to 3,129 s each on 4 vCPUs (AMD EPYC, Intel Xeon).", "relaxation of the sheet on the film with PET-MAD and D3, 16 runs (192 atoms): 306 to 1,503 s each on 4 vCPUs (AMD EPYC, Intel Xeon).", "r²SCAN+rVV10 relaxation of the stack in our DFT code, 16 runs (192 atoms): 70 to 248 s each on 16 vCPUs (AMD EPYC, Intel Xeon)."]}